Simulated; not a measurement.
{"formula": "Cs9Tl4O3", "space_group": "I23", "property": "magnetic ground state among collinear orders", "method": {"name": "r²SCAN", "program": "dft", "known_error": "On metals with no moment on V to Ni or in an f shell in our tests, it told rightly whether a magnet has a net moment or is an antiferromagnet in 4 of 7, gave moments to 7 of 18 that have no magnetic order, and made weak magnets' moments several times too large. Its competing phases and elements may have used any of our builds. Put on one zero, their energies agreed within 0.13 meV per atom in nine of ten, but about one magnetic run in fifty ended in another state."}, "notes": ["The moments are spins alone, and a site's is that within a sphere whose radius is about 0.4 of its atom's shortest bond.", "A label such as Tl2 counts that element's sites, in the structure's order.", "The values with spin–orbit coupling rest on a further run, with no atom moved and the spins started along c. All the others leave it out.", "The polarisation is averaged over about 0.1 eV.", "The ground state's band edges weren't searched for again with spin–orbit coupling, so its gap with that may be too wide. The ground state's two gaps alone don't show whether spin–orbit coupling has inverted the bands.", "r²SCAN can give a metal moments that are too large, or that the real one lacks, and can choose the wrong order."], "caution": "Some of these results are doubtful; see the notes after them.", "structure": {"cell": {"a": 13.523}, "sites": [["Cs", "12d", 0.365, 0, 0], ["Cs", "24f", 0.0465, 0.2849, 0.3302], ["Tl", "8c", 0.0876, 0.0876, 0.0876], ["Tl", "8c", 0.3644, 0.3644, 0.3644], ["O", "12e", 0.1683, 0.5, 0]], "relaxed_in": "r²SCAN", "starting_structure": "a measured one from the Crystallography Open Database"}, "values": {"magnetic_order": "ferromagnetic", "kind_of_order_is_decided_in_this_method": false, "net_moment_μB_per_formula_unit": 1.0, "magnetisation_T": 0.019, "site_moments_μB": {"Tl2": 0.1}, "spin_polarisation_at_fermi_level_percent": 100, "whole_band_gap_of_the_insulating_spin_eV": 0.46, "with_spin_orbit": {"net_spin_moment_μB_per_formula_unit": 0.0}, "without_it_on_the_same_k_points": {"net_spin_moment_μB_per_formula_unit": 1.0}, "list_of_orders": [{"order": "parallel spins", "energy_meV_per_magnetic_atom": 0}, {"order": "no moments", "energy_meV_per_magnetic_atom": 30}]}, "ground_state": {"method": "r²SCAN", "program": "dft", "energy_above_hull_meV_per_atom": 12}, "notes_on_the_results": {"notes": ["A rougher run with slight opposed spins ended close enough in energy to parallel spins that those may not be the lowest, so the kind of order isn't decided.", "By their coarse meshes of k-points, the list's energies can be several meV off.", "This is the lowest state found from five collinear starts. The list's distances and energies, per magnetic atom, are from rougher runs with fewer k-points, on the structure relaxed from parallel spins. With the full k-points, and relaxed only where that promised a gain, the best other state lies 31 meV per magnetic atom higher. Most of the moment lies outside the spheres of the atoms that count as magnetic, so these energies aren't couplings between those atoms' spins. One rougher run, whose opposed spins are slight within the atomic spheres, ended 5.4 meV per magnetic atom above parallel spins, and isn't counted among the other states. So parallel spins may lead by less or not at all. The atoms that count as magnetic here are half of the Tl.", "The ground state's Fermi level lies about 0.5 eV below a gap of about 0.3 eV, with 4 holes between them for every 32 atoms. It is a half-metal, with its gap in the minority spin.", "The moments vanish in a run with spin–orbit coupling, so the magnetic order that is given may exist only without it."]}}